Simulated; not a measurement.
{"property": "XPS core-level shifts at a defect", "host": "silicon", "formula": "Si", "space_group": "Fd-3m", "defect": "Al on a site of Si next to Zn on a site of Si", "symbol": "Al_Si–Zn_Si(-1)", "charge": -1, "series": ["Core-level shifts of Al in silicon", "Core-level shifts of Zn in silicon", "Core-level shifts of the host's atoms around a guest on a site of Si next to Zn on a site of Si in silicon"], "method": "Every value is calculated by DFT, and not measured, in the plane-wave PAW program VASP 6.6.1. The cell has 216 sites, on a lattice from r²SCAN in our DFT code, with one mean-value k-point, a cutoff of 320 eV, a finer grid for the density than usual and the PAW files Al_GW, Si_GW and Zn. The start is the lowest state of this charge in an earlier search of many sites, shapes and spins, in r²SCAN and HSE06. Its relaxation is in the meta-GGA r²SCAN, as a closed shell. That state's bonds, charges and core levels are used to choose at most three atoms, within 5.5 Å of the defect. On that structure, r²SCAN, the screened hybrid HSE06 and the GGA PBEsol give each one's binding energy as the difference of two total energies (ΔSCF), without and with a whole core hole. Its electron leaves the cell, the valence electrons relax, and the atoms and the other core electrons are held. The hole has no spin, and there is no spin–orbit coupling. Such an energy holds a constant of the PAW file, so only its shift is given, from a reference in the same supercell. Our own code aligns each cell with the perfect one by its far atoms' core levels, and takes out the potential of a charged defect's images, as Kumagai and Oba's point charges (Phys. Rev. B 89, 195205) in the crystal's calculated static permittivity. The warm-ups start from neutral atoms' density, which in a charged cell draws a harmless warning from VASP's mixer (BRMIX).", "definitions": "A positive shift is to a higher binding energy. It's that between two peaks of one sample, with one Fermi level, in the limit of few defects. A defect that moves the Fermi level also moves all the peaks together, which isn't counted. A charged defect's own potential is counted, with no screening by free carriers or by a nearby defect of the other sign. The initial-state part is from the Kohn–Sham core level in the ground state, and the screening part is the rest, which is negative where the electrons screen the hole better than at the reference. The final state is the one that an SCF with a closed shell reached, and there are no satellites, widths or intensities. Few atoms lie beside a dilute defect, so a shift doesn't show that its peak could be seen. A small v is a vacancy.", "lab_check": "This method missed its lab check, whose mark was a mean miss of 25%. On 36 shifts of a host's atom with one or two known bonds changed, r²SCAN's mean miss was 0.63 eV, or 56% of the measured shifts' mean size (59% in HSE06 and 52% in PBEsol). Of the 34 that were measured at 0.3 eV or more, it gave 33 the right sign and 1 almost no shift, but it gave the smaller shift of Si–H in silicon the wrong sign. All are lines of O, C, Si, Ge or As, so no metal's line was checked, and none was measured at a lone defect in a bulk crystal. They are of the same bond at a surface, at an interface or in a film, where its strain, screening and charge differ. Our shift was too large in 13 of the 14 where our defect was charged (mostly O–H), and too small in 15 of the 22 where it was neutral. On 6 shifts between two forms of a guest, mostly in heavily doped or implanted samples, r²SCAN's mean miss was 2.55 eV (89%), with every sign right. Most of that miss is from two shifts in SiO₂ between forms of opposite charge, which it made about 2.5 times too large.", "known_error": "In our tests in r²SCAN, a cell about twice as large moved 35 shifts at 16 charged defects by a mean 0.02 eV (1.5% of their mean size) and at most 0.08, and 12 shifts at 6 neutral ones by a mean 0.04 eV (6%) and at most 0.15, at a deep defect in silicon. A cutoff of 600 eV with harder PAW files for the light elements moved 20 shifts by a mean 0.01 eV (0.7%). Like atoms' core levels in the perfect cells differ by up to 0.04 eV, and mostly by under 0.01, so a shift of under 0.1 eV means little. Searching 61 defects again, with three times the random moves, found a lower state at 7 of their 183 stable charges (4%).", "notes": ["With one k-point, atoms that should be alike beside a deep defect in silicon can differ in their places and shifts, and the most shifted of them is the one given. ", "In our tests on a few gas molecules, the frozen core of this PAW file for Al put two Al 2p shifts a mean 0.15 eV (12%) off all-electron ΔSCF's in PySCF.", "In our tests on a few gas molecules, the frozen core of this PAW file for Si made Si 2p shifts about 10% larger than all-electron ΔSCF's in PySCF with bonds to F or Cl, and about 20% with bonds to O."], "lines": [{"line": "Al 2p", "atom": "Al1", "which": "the defect's own Al", "neighbours_in_r²SCAN": "3 Si at 2.41 Å and 1 Zn at 2.75 Å", "against": "the line of Al_Si(-1) in the same crystal", "note": "With the hole the far atoms feel only part of the charge that they do of a hole in the perfect crystal (51% in r²SCAN and 71% in HSE06). So some charge may have fallen towards that hole, or another final state may lie close by, and this shift is less sure.", "shift_eV": {"r²SCAN": 0.87, "HSE06": 1.07}, "no_value": {"PBEsol": "With the core hole, the far atoms feel about half of the usual charge or less, by a rough test of ours. So unless a filled defect level is only polarised, the valence band may have given the defect much of an electron, leaving a hole spread over the cell, whose energy this cell can't give."}, "agreement_between_methods": "The two methods agree on the sign. They span 0.20 eV, or 21% of their mean size.", "parts_in_r²SCAN_eV": {"initial_state": 1.04, "screening": -0.17}, "alignment_and_images_included_in_r²SCAN_eV": -0.02, "reference_sites_in_r²SCAN": [{"neighbours": "4 Si at 2.41 to 2.42 Å"}]}, {"line": "Zn 2p", "atom": "Zn2", "which": "the defect's own Zn", "neighbours_in_r²SCAN": "3 Si at 2.32 to 2.33 Å and 1 Al at 2.75 Å", "against": "the line of Zn_Si(-2) in the same crystal", "note": "With the hole the far atoms feel only part of the charge that they do of a hole in the perfect crystal (74% in r²SCAN and 68% in PBEsol). So some charge may have fallen towards that hole, or another final state may lie close by, and this shift is less sure.", "shift_eV": {"r²SCAN": 1.01, "HSE06": 1.13, "PBEsol": 0.86}, "agreement_between_methods": "The three methods agree on the sign. They span 0.27 eV, or 27% of their mean size.", "parts_in_r²SCAN_eV": {"initial_state": 0.9, "screening": 0.11}, "alignment_and_images_included_in_r²SCAN_eV": 0.21, "reference_sites_in_r²SCAN": [{"neighbours": "4 Si at 2.34 Å"}]}, {"line": "Si 2p", "atom": "Si3", "which": "the Si whose bonds the defect changes most, or one of several such, which is on or near a site of its own, 2.3 Å from the nearest part of the defect", "neighbours_in_r²SCAN": "1 Zn at 2.32 Å and 3 Si at 2.33 to 2.37 Å", "against": "the line of Si in the perfect crystal", "shift_eV": {"r²SCAN": -0.86, "HSE06": -0.87, "PBEsol": -0.78}, "agreement_between_methods": "The three methods agree on the sign. They span 0.09 eV, or 11% of their mean size.", "parts_in_r²SCAN_eV": {"initial_state": -0.8, "screening": -0.06}, "alignment_and_images_included_in_r²SCAN_eV": -0.24, "reference_sites_in_r²SCAN": [{"neighbours": "4 Si at 2.36 Å"}]}], "structure_in_r²SCAN": {"shape": "One Al lies on a 4-fold site of Si, with 3 Si at 2.41 Å and 1 Zn at 2.75 Å. One Zn lies 0.33 Å from a 4-fold site of Si, with 3 Si at 2.32 to 2.33 Å and 1 Al at 2.75 Å. Those two atoms are 2.75 Å apart.", "largest_force_eV_per_Å": 0.03, "triplet_above_the_closed_shell_at_this_structure_and_k_point_eV": 0.73, "nearest_and_most_shifted_atoms": {"columns": "atom, x, y and z (Å from the defect's middle), and initial-state shift (eV; Al 2p, Si 2p and Zn 2p) from its own site in the perfect crystal, or for one of the defect's own atoms from its reference", "rows": ["Al1 -0.798 0.787 0.798 +1.04", "Zn2 0.798 -0.787 -0.798 +0.90", "Si3 1.963 0.850 -1.963 -0.80", "Si4 1.951 -1.941 0.859 -0.74", "Si5 -0.859 -1.941 -1.951 -0.74", "Si6 -2.134 -0.706 2.134 -0.65", "Si7 0.715 2.122 2.122 -0.61", "Si8 -2.121 2.122 -0.715 -0.61", "Si9 0.561 -3.292 -3.298 -0.19", "Si10 3.299 -3.292 -0.561 -0.19", "Si11 3.311 -0.554 -3.310 -0.24", "Si12 -0.723 3.459 3.457 -0.12", "Si13 -3.457 3.459 0.723 -0.12", "Si14 -3.465 0.726 3.465 -0.16", "Si15 -3.510 -2.005 0.757 -0.31", "Si16 -0.757 -2.005 3.510 -0.31", "Si17 0.621 2.154 -3.357 -0.37", "Si18 3.357 2.154 -0.620 -0.38"]}, "references": {"Al_Si(-1)": "One Al lies on a 4-fold site of Si, with 4 Si at 2.41 to 2.42 Å.", "Zn_Si(-2)": "One Zn lies on a 4-fold site of Si, with 4 Si at 2.34 Å."}, "primitive_cell_Å": ["0.0000 2.7221 -2.7221", "-2.7221 -2.7221 0.0000", "0.0000 2.7221 2.7221"], "supercell_matrix": [[-3, -6, -3], [-3, 0, 3], [-3, 0, -3]], "nearest_image_Å": 16.3}, "run_times": ["r²SCAN relaxation in VASP, with core levels and a triplet's single point, 3 runs (216 atoms): 908 to 1,576 s each on 16 vCPUs (AMD EPYC, Intel Xeon).", "r²SCAN relaxation of the perfect cell in VASP, with core levels (216 atoms): 389 s on 16 vCPUs (AMD EPYC).", "r²SCAN single point in VASP, and its Bader charges in critic2 (216 atoms): 1,097 s on 16 vCPUs (AMD EPYC).", "r²SCAN single points without a core hole and with each, in VASP, from a semilocal warm-up, 4 runs (216 atoms): 480 to 1,371 s each on 16 vCPUs (AMD EPYC).", "HSE06 single point without a core hole, in VASP, from a semilocal warm-up, 4 runs (216 atoms): 1,147 to 1,511 s each on 16 vCPUs (AMD EPYC).", "HSE06 single point with a core hole, in VASP, from a semilocal warm-up, 6 runs (216 atoms): 831 to 1,489 s each on 16 vCPUs (AMD EPYC, Intel Xeon).", "PBEsol single points without a core hole and with each, in VASP, from a semilocal warm-up, 4 runs (216 atoms): 338 to 1,345 s each on 16 vCPUs (AMD EPYC, Intel Xeon).", "PBEsol single point without a core hole, in VASP, from a semilocal warm-up (216 atoms): 176 s on 16 vCPUs (AMD EPYC)."]}